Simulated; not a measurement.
{"formula": "BaCdSn2F8", "space_group": "P2/m", "property": "electric field gradients and quadrupole couplings", "method": {"name": "r²SCAN+rVV10", "program": "dft", "known_error": "In our tests on 74 crystals, 83 quadrupole couplings of various elements lay typically 10% from the measured ones, and within 25% four times in five, though small ones can be far off."}, "notes": ["The gradients are for atoms at rest. Vzz is the tensor's principal value of largest size. A coupling is the size of eQVzz/h, for the isotope's tabulated quadrupole moment Q (Stone, IAEA, INDC(NDS)-0833, 2021). A site's number counts its element's sites in the structure's order.", "Spin–orbit coupling is left out, which can move the gradients at and beside Sn. In our tests it moved some heavy elements' by next to nothing, and Bi's in Bi₂Se₃ by over half.", "The remaining notes are on the crystal's structure and ground state.", "The gap of a halide in r²SCAN+rVV10 is typically 25 to 35% too narrow, by our tests."], "caution": "Some of these results are doubtful; see the notes after them.", "structure": {"cell": {"a": 6.123, "b": 4.236, "c": 7.585, "beta": 89.44}, "sites": [["Ba", "1a", 0, 0, 0], ["Cd", "1c", 0, 0, 0.5], ["Sn", "2n", 0.446, 0.5, 0.7267], ["F", "2m", 0.223, 0, 0.2873], ["F", "2m", 0.3109, 0, 0.7451], ["F", "2n", 0.1177, 0.5, 0.6372], ["F", "2n", 0.2766, 0.5, 0.9746]], "relaxed_in": "r²SCAN+rVV10", "starting_structure": "a calculated one from the Alexandria database"}, "values": {"sites": {"Ba": {"Vzz_1e21_V_per_m2": 8.57, "asymmetry": 0.75, "Vzz_axis": "along b", "isotope": "137Ba", "quadrupole_coupling_size_MHz": 48.9, "highest_NQR_line_MHz": 26.6}, "Cd": {"Vzz_1e21_V_per_m2": -17.1, "asymmetry": 0.51}, "Sn": {"Vzz_1e21_V_per_m2": -20.3, "asymmetry": 0.06}, "F1": {"Vzz_1e21_V_per_m2": 7.49, "asymmetry": 0.17}, "F2": {"Vzz_1e21_V_per_m2": 4.45, "asymmetry": 0.29}, "F3": {"Vzz_1e21_V_per_m2": 4.41, "asymmetry": 0.85}, "F4": {"Vzz_1e21_V_per_m2": 6.3, "asymmetry": 0.06}}}, "ground_state": {"method": "r²SCAN+rVV10", "program": "dft", "energy_above_hull_meV_per_atom": 74, "magnetic_order": "none"}, "notes_on_the_results": {"notes": ["Where the asymmetry is near 1, Vzz's sign and axis say little.", "The remaining notes are on the crystal's structure and ground state.", "The crystal's relaxation moved far from the starting structure."]}, "run_times": {"this_property": ["r²SCAN+rVV10 single point with electric field gradients (12 atoms, 200 k-points): 10 s on 16 vCPUs (Intel Xeon)."]}}